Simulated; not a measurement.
{"title": "2 N (adatoms) → N₂(g), at two adatoms in neighbouring hollows (bare N and bare N) on GaN(0001) with N adatoms, strained by +1.5% in its plane", "sort": "desorption of a group V dimer", "process": "epitaxy on GaN from the vapour, or its doping, pretreatment or contamination", "equation": "2 N (adatoms) → N₂(g)", "surface": "GaN(0001) with N adatoms, strained by +1.5% in its plane: the face that ends in Ga, with one adatom to four top atoms. One is moved from the 2×2 pattern to the hollow beside another, at a cost that isn't counted. It is clean. The site is two adatoms in neighbouring hollows (N and N), which are bare.", "series": [{"series": "desorption of a group V dimer, as the strain changes (reaction: 2 N (adatoms) → N₂(g); crystal: GaN; face: (0001) with N adatoms; cover of the other sites: none; at two adatoms in neighbouring hollows (bare N and bare N))", "what_changes": "the strain", "here": "strained by +1.5% in its plane"}], "method": {"slab": "The slab has 8 atomic layers, and was built, before its strain, at the bulk's r²SCAN+rVV10 lattice constants. Its lowest two layers are held, as is the underside's ending of H on three dangling bonds in four and BF₃ on the fourth. The top's reconstruction and cover were chosen, and weren't tested against others. For this record DFT relaxed all but the 45 held atoms of the slab's 120 (Ga₄₈B₃N₅₁H₉F₉), in a periodic cell of 11.17 by 11.17 Å at 120° (1.08 nm²) that is 27.5 Å high.", "dft": "Plane-wave PAW DFT in our DFT code, with a cutoff of 570 eV (around which the plane waves fade out), a 2×2 mesh of k-points shifted from Γ by 0.5 and 0.5 of a step, Gaussian smearing of 0.02 eV and a dipole correction. Each gas is one molecule in a box, at the same cutoff. Structures were converged on r²SCAN+rVV10's own forces, to 0.03 eV/Å unless a doubt says otherwise, by our optimiser, in which a learned potential only chooses the next point. Each energy is then a single point with a search for lower electronic states, magnetic ones included. The values in HSE06-D3(BJ), rev-vdW-DF2 and RPBE are such single points on r²SCAN+rVV10's structures, and not those methods' own minima or saddles. RPBE has no dispersion term, so can put a state that dispersion binds, as it does a large adsorbed molecule, far too high.", "search": "Paths were searched with the potential PET-MAD (PET-MAD-S 1.6, learned from r²SCAN without spin), with D3(BJ) added. From 1 choice of reacting atoms it relaxed 95 poses with the bonds half made, tried to climb from 1 of them to saddles, and drove the bonds from 10 other starts, and found 5 paths, repeats included. 3 of the lowest paths were then tried in DFT. The record gives one that runs downhill from the gas if there is one, and otherwise the lowest, preferring those without side reactions. Each saddle has a negative curvature in DFT, and was followed down on both sides. A lower path, or another reaction altogether, may exist.", "zero_point_terms": "They are harmonic, from the vibrations of 16 atoms at and around the reacting bonds, with all the others held. Each is for r²SCAN+rVV10's own states, and needn't suit a method whose value is between others."}, "known_errors": ["This sort of step hasn't been checked against measurements. Where 17 of our saddles' energies from the gas were set against experiments, mostly for small molecules on silicon and metals, r²SCAN+rVV10 was off by 0.38 eV on average (70% of their mean size), and too low in 16. On the same structures the error was 0.30 eV (55%) in rev-vdW-DF2, 0.28 eV (51%) in RPBE.", "In 94 random steps of this kind, a second search with two to four times the tries found a path more than 0.1 eV lower, or one with no barrier, in 6, where barriers averaged 1.0 eV. Six slower ones hadn't ended, and neither search can find a mechanism that wasn't among its routes.", "On our structures, mostly of non-metals, VASP's single points repeated 133 of r²SCAN+rVV10's barriers to 0.008 eV on average (1% of their mean size), and 159 reaction energies to 0.012 eV (1%). A finer k-mesh moved such values by under 0.01 eV on average (under 1%), and by 0.17 eV at most.", "Energies are electronic ones, extrapolated to no smearing, with no zero-point, thermal or entropy terms and no spin–orbit coupling. They hold for this slab and coverage, and the slab's size wasn't varied for this case."], "doubts": ["Some of these results are doubtful; see the notes after them."], "reacting_bonds": {"site_and_mechanism": "the two atoms leave together", "bonds_to_form": ["N118–N120"], "bonds_to_break": ["N118–Ga6", "N118–Ga7", "N118–Ga10", "N120–Ga4", "N120–Ga6", "N120–Ga8"]}, "outcome": "Two saddles were found on the path. After that the atoms had to be dragged into the product's bonding, and fell out of it when they were let go, so the path's end is no minimum.", "values": [{"quantity": "barrier", "definition": "The energy of saddle 1 less that of the surface before the step. It's the path's largest rise from a minimum to a later saddle.", "eV": {"r²SCAN+rVV10": 2.93, "HSE06-D3(BJ)": 3.23, "rev-vdW-DF2": 2.47, "RPBE": 2.5}, "agreement": "The slab's 3 methods with dispersion span 0.76 eV, or 26% of r²SCAN+rVV10's value.", "zero_point_term_to_add_eV": {"r²SCAN+rVV10": -0.07}}, {"quantity": "reaction energy", "definition": "The energy of the products apart less that of the surface before the step. It's negative where the step releases energy. The surface after was relaxed from this path's end, and may not be in its lowest form.", "eV": {"r²SCAN+rVV10": 0.15, "HSE06-D3(BJ)": 0.12, "rev-vdW-DF2": -0.41, "RPBE": -0.86}, "agreement": "The slab's 3 methods with dispersion disagree on the sign, and span 0.56 eV, or 373% of r²SCAN+rVV10's value. RPBE, without dispersion, has the opposite sign to r²SCAN+rVV10.", "zero_point_term_to_add_eV": {"r²SCAN+rVV10": -0.09}}], "rate_constants": {"about": "log₁₀ of rates in s⁻¹ over one saddle at one site, by harmonic transition-state theory. Each takes its method's energies, and r²SCAN+rVV10's quantum vibrations of the atoms that the zero-point terms cover, with those under 50 cm⁻¹ raised to that. The spread is that of the methods with dispersion. It isn't the whole error, since tunnelling, other paths, anharmonic motion and the other atoms' entropy are left out. None is given where a barrier is too low for the theory, or from a molecule that the method binds by under 3kT. They haven't been checked against measurements, and aren't rates of growth or etching.", "tables": [{"of": "From the surface before the step over saddle 1.", "rates": [{"celsius": 700, "log10_per_second": {"r²SCAN+rVV10": -1.2, "HSE06-D3(BJ)": -2.8, "rev-vdW-DF2": 1.2, "RPBE": 1.0}, "spread_in_decades": 4.0}, {"celsius": 900, "log10_per_second": {"r²SCAN+rVV10": 1.3, "HSE06-D3(BJ)": 0.1, "rev-vdW-DF2": 3.3, "RPBE": 3.2}, "spread_in_decades": 3.2}, {"celsius": 1100, "log10_per_second": {"r²SCAN+rVV10": 3.2, "HSE06-D3(BJ)": 2.1, "rev-vdW-DF2": 4.9, "RPBE": 4.7}, "spread_in_decades": 2.8}]}]}, "notes": ["Where two minima follow each other on the path, the saddle between them wasn't located. They can differ in conformation or in bonding.", "rev-vdW-DF2's values are less sure, since the program warned of saddle 2 (unconfirmed state)."], "states": {"about": "All of these are r²SCAN+rVV10's, unless a key names another method. An atom's number is its place in the cell, and a bonded neighbour is any atom within about 1.3 times the sum of the covalent radii, which at a saddle can be a mere contact. Energies count from the surface before the step, with any arriving gas far away. An imaginary wavenumber is from DFT's curvature along a direction that the optimiser's model gave, so its size is a lower limit. Stiff vibrations are the harmonic ones above 1300 cm⁻¹, of the atoms around the reacting bonds alone. Atoms' moments are Hirshfeld's. A slab's gap and edges are those of the whole thin slab at its k-points, surface states and underside included, so they aren't the material's own. Those points omit Γ, so they can overstate even the slab's gap, and serve only to compare states. Where a molecule has no bound empty level, its LUMO is a state of its box. The dipole is the whole cell's, and is positive where its positive end is on top.", "in_order": [{"state": "the surface before the step", "is": "a minimum", "energy_eV": 0.0, "lengths_Å": {"N118–N120": 3.41, "N118–Ga6": 1.96, "N118–Ga7": 1.93, "N118–Ga10": 1.96, "N120–Ga4": 1.91, "N120–Ga6": 1.96, "N120–Ga8": 1.96}, "bonded_neighbours_Å": {"Ga4": "N120 1.91, N16 1.93, N18 2.02, N14 2.22", "Ga6": "N120 1.96, N118 1.96, N20 2.03", "Ga7": "N118 1.93, N17 1.93, N22 2.01, N19 2.15", "Ga8": "N20 1.94, N120 1.96, N21 1.98, N18 2.00", "Ga10": "N20 1.93, N118 1.96, N22 1.97, N24 2.08", "N118": "Ga7 1.93, Ga6 1.96, Ga10 1.96", "N120": "Ga4 1.91, Ga6 1.96, Ga8 1.96"}, "bader_charges_e": {"Ga4": 1.58, "Ga6": 1.58, "Ga7": 1.6, "Ga8": 1.61, "Ga10": 1.59, "N118": -1.47, "N120": -1.47}, "gap_eV": {"r²SCAN+rVV10": 0.92, "HSE06-D3(BJ)": 1.75}, "band_edges_from_the_vacuum_eV": {"r²SCAN+rVV10": {"highest_filled": -5.4, "lowest_empty": -4.49}, "HSE06-D3(BJ)": {"highest_filled": -5.88, "lowest_empty": -4.13}}, "dipole_e_Å": 0.63}, {"state": "the path's start", "is": "a minimum", "energy_eV": 0.0, "lengths_Å": {"N118–N120": 3.41, "N118–Ga6": 1.95, "N118–Ga7": 1.93, "N118–Ga10": 1.96, "N120–Ga4": 1.91, "N120–Ga6": 1.95, "N120–Ga8": 1.96}}, {"state": "saddle 1", "is": "a saddle", "energy_eV": 2.93, "lengths_Å": {"N118–N120": 2.12, "N118–Ga6": 1.96, "N118–Ga7": 3.23, "N118–Ga10": 1.95, "N120–Ga4": 2.08, "N120–Ga6": 2.11, "N120–Ga8": 1.94}, "angles_deg": {"Ga6–N118–N120": 62, "Ga7–N118–N120": 135, "Ga10–N118–N120": 102, "Ga4–N120–N118": 137, "Ga6–N120–N118": 55, "Ga8–N120–N118": 102}, "imaginary_wavenumber_per_cm": 303, "bonded_neighbours_Å": {"Ga4": "N120 2.08, N16 2.09, N18 2.11", "Ga6": "N118 1.96, N20 1.99, N16 2.06, N120 2.11, N17 2.18", "Ga7": "N17 1.88, N22 1.89, N19 1.92", "Ga8": "N120 1.94, N20 1.94, N21 1.96, N18 1.98", "Ga10": "N20 1.93, N118 1.95, N22 2.04, N24 2.10", "N118": "Ga10 1.95, Ga6 1.96", "N120": "Ga8 1.94, Ga4 2.08, Ga6 2.11"}, "bader_charges_e": {"Ga4": 1.0, "Ga6": 1.64, "Ga7": 1.56, "Ga8": 1.59, "Ga10": 1.55, "N118": -1.04, "N120": -1.14}, "gap_eV": {"r²SCAN+rVV10": 0.34, "HSE06-D3(BJ)": 0.41}, "dipole_e_Å": 0.5, "other_bonds_since_the_reactants": "Ga6–N16 formed, and Ga4–N14 parted"}, {"state": "intermediate 1", "is": "a minimum", "energy_eV": 0.1, "lengths_Å": {"N118–N120": 1.15, "N118–Ga6": 2.25, "N118–Ga7": 4.62, "N118–Ga10": 3.36, "N120–Ga4": 3.2, "N120–Ga6": 2.93, "N120–Ga8": 2.21}, "other_bonds_since_the_reactants": "Ga6–N16 and Ga6–N17 formed"}, {"state": "saddle 2", "is": "a saddle", "energy_eV": 0.1, "lengths_Å": {"N118–N120": 1.14, "N118–Ga6": 2.46, "N118–Ga7": 4.83, "N118–Ga10": 3.41, "N120–Ga4": 3.27, "N120–Ga6": 3.06, "N120–Ga8": 2.18}, "angles_deg": {"Ga6–N118–N120": 111, "Ga7–N118–N120": 118, "Ga10–N118–N120": 77, "Ga4–N120–N118": 75, "Ga6–N120–N118": 48, "Ga8–N120–N118": 119}, "imaginary_wavenumber_per_cm": 67, "stiff_vibrations_per_cm": [1942], "bonded_neighbours_Å": {"Ga4": "N14 2.16, N16 2.17, N18 2.25", "Ga6": "N20 1.93, N16 1.94, N17 2.01, N118 2.46", "Ga7": "N22 1.87, N17 1.89, N19 1.92", "Ga8": "N20 1.90, N21 1.90, N18 1.93, N120 2.18", "Ga10": "N24 2.18, N20 2.19, N22 2.19", "N118": "N120 1.14, Ga6 2.46", "N120": "N118 1.14, Ga8 2.18"}, "bader_charges_e": {"Ga4": 0.67, "Ga6": 1.47, "Ga7": 1.58, "Ga8": 1.63, "Ga10": 0.66, "N118": -0.17, "N120": -0.28}, "moments_muB": {"cell": 0.0, "Ga3": -0.54, "N120": 0.26, "N118": 0.25, "Ga6": 0.19}, "gap_eV": {"r²SCAN+rVV10": 0.66, "HSE06-D3(BJ)": 1.14}, "dipole_e_Å": 0.66, "other_bonds_since_the_reactants": "Ga6–N16 and Ga6–N17 formed"}, {"state": "intermediate 2", "is": "a minimum", "energy_eV": -0.21, "lengths_Å": {"N118–N120": 1.09, "N118–Ga6": 4.74, "N118–Ga7": 6.31, "N118–Ga10": 4.22, "N120–Ga4": 3.76, "N120–Ga6": 3.95, "N120–Ga8": 2.37}, "stiff_vibrations_per_cm": [2378], "bonded_neighbours_Å": {"Ga4": "N16 2.13, N14 2.21, N18 2.23", "Ga6": "N16 1.98, N20 2.00, N17 2.04", "Ga7": "N22 1.87, N17 1.87, N19 1.92", "Ga8": "N20 1.87, N21 1.88, N18 1.90, N120 2.37", "Ga10": "N20 2.16, N24 2.20, N22 2.22", "N118": "N120 1.09", "N120": "N118 1.09, Ga8 2.37"}, "bader_charges_e": {"Ga4": 0.65, "Ga6": 1.12, "Ga7": 1.58, "Ga8": 1.65, "Ga10": 0.65, "N118": 0.12, "N120": -0.16}, "moments_muB": {"cell": 0.0, "Ga3": -0.49, "Ga6": 0.46}, "gap_eV": {"r²SCAN+rVV10": 0.64, "HSE06-D3(BJ)": 1.01}, "dipole_e_Å": 0.79, "other_bonds_since_the_reactants": "Ga6–N16 and Ga6–N17 formed"}, {"state": "the path's end", "is": "no minimum, but the point to which the atoms were dragged", "energy_eV": 0.01, "lengths_Å": {"N118–N120": 1.09, "N118–Ga6": 5.6, "N118–Ga7": 7.21, "N118–Ga10": 5.03, "N120–Ga4": 4.48, "N120–Ga6": 4.81, "N120–Ga8": 3.72}, "other_bonds_since_the_reactants": "Ga6–N16 and Ga6–N17 formed"}, {"state": "the surface after the step", "is": "a minimum", "bonded_neighbours_Å": {"Ga4": "N16 2.13, N14 2.22, N18 2.23", "Ga6": "N16 1.98, N20 2.00, N17 2.04", "Ga7": "N22 1.87, N17 1.87, N19 1.92", "Ga8": "N20 1.86, N21 1.87, N18 1.89", "Ga10": "N20 2.17, N24 2.20, N22 2.24"}, "bader_charges_e": {"Ga4": 0.65, "Ga6": 1.12, "Ga7": 1.58, "Ga8": 1.58, "Ga10": 0.65}, "moments_muB": {"cell": 0.0, "Ga3": -0.48, "Ga6": 0.46}, "gap_eV": {"r²SCAN+rVV10": 0.65, "HSE06-D3(BJ)": 1.02}, "band_edges_from_the_vacuum_eV": {"r²SCAN+rVV10": {"highest_filled": -4.8, "lowest_empty": -4.15}, "HSE06-D3(BJ)": {"highest_filled": -4.87, "lowest_empty": -3.85}}, "dipole_e_Å": 0.65, "other_bonds_since_the_reactants": "Ga6–N16 and Ga6–N17 formed"}, {"state": "the leaving gas", "is": "a molecule of N₂", "lengths_Å": {"N118–N120": 1.09}, "stiff_vibrations_per_cm": [2431], "bonded_neighbours_Å": {"N118": "N120 1.09", "N120": "N118 1.09"}, "bader_charges_e": {"N118": 0.0, "N120": 0.0}, "homo_lumo_gap_eV": {"r²SCAN+rVV10": 9.16, "HSE06-D3(BJ)": 10.84}}]}, "structures": {"about": "Positions in Å of the reacting groups and the atoms that hold them, with the vacuum along +z. The slab is periodic in its plane, so two bonded atoms may be printed a cell apart. The minima and saddles are r²SCAN+rVV10's.", "the path's start": "Ga4 6.26 1.91 16.50; Ga6 3.93 3.65 16.96; Ga7 1.25 4.90 16.50; Ga8 6.44 4.65 16.37; Ga10 3.62 6.31 16.44; N14 7.43 0.12 15.88; N16 4.53 1.41 15.84; N17 1.82 3.23 15.71; N18 7.56 3.18 15.61; N19 -0.84 4.95 15.98; N20 4.69 4.94 15.59; N21 7.40 6.26 15.74; N22 1.86 6.58 15.60; N24 4.70 8.02 15.98; N118 2.77 5.04 17.68; N120 5.73 3.34 17.65", "saddle 1": "Ga4 6.24 2.06 17.01; Ga6 3.86 3.46 16.55; Ga7 0.94 4.86 16.16; Ga8 6.38 4.78 16.33; Ga10 3.80 6.19 16.51; N14 7.53 -0.04 15.77; N16 4.49 1.59 15.96; N17 1.84 3.26 15.75; N18 7.42 3.22 15.71; N19 -0.97 4.92 15.93; N20 4.68 4.87 15.41; N21 7.39 6.33 15.69; N22 1.91 6.44 15.78; N24 4.76 7.98 15.98; N118 3.65 4.84 17.92; N120 5.52 3.85 17.79", "saddle 2": "Ga4 6.52 1.45 16.87; Ga6 3.78 3.21 16.36; Ga7 0.92 4.87 16.06; Ga8 6.44 4.81 16.22; Ga10 3.75 6.46 16.85; N14 7.53 -0.04 15.69; N16 4.58 1.50 15.88; N17 1.86 3.26 15.78; N18 7.40 3.20 15.77; N19 -0.99 4.93 15.89; N20 4.61 4.81 15.70; N21 7.39 6.36 15.66; N22 1.87 6.45 15.71; N24 4.81 8.08 15.84; N118 4.95 3.71 18.46; N120 5.89 4.34 18.27", "the surface after the step": "Ga4 6.45 1.56 16.90; Ga6 3.69 3.14 16.51; Ga7 0.92 4.87 16.05; Ga8 6.46 4.81 16.00; Ga10 3.80 6.42 16.90; N14 7.52 -0.02 15.74; N16 4.58 1.49 15.87; N17 1.82 3.26 15.71; N18 7.43 3.21 15.75; N19 -0.99 4.94 15.88; N20 4.61 4.76 15.77; N21 7.40 6.38 15.63; N22 1.89 6.44 15.74; N24 4.81 8.07 15.86"}, "notes_on_the_results": {"doubts": ["The total spin changes between saddle 1 and intermediate 1. The crossing between the spin states wasn't calculated, and may lie higher or slow the step.", "The total spin changes between intermediate 1 and saddle 2. The crossing between the spin states wasn't calculated, and may lie higher or slow the step.", "The program warned of the electronic state or energy of intermediate 1 (changed order, unconfirmed state).", "The program warned of the electronic state or energy of saddle 2 (unconfirmed state).", "The program warned of the electronic state or energy of intermediate 2 (unconfirmed state).", "The program warned of the electronic state or energy of the path's end (unconfirmed state)."]}, "run_times": ["relaxations with the learned potential PET-MAD and D3(BJ) (120 atoms): 55 s on 8 vCPUs (AMD EPYC).", "search for the step's paths with the learned potential PET-MAD and D3(BJ) (120 atoms): 2,749 s on 16 vCPUs (AMD EPYC).", "r²SCAN+rVV10 relaxation in our DFT code, with the learned potential PET-MAD choosing the steps, 2 runs (118 to 120 atoms): 200 to 375 s each on 16 vCPUs (AMD EPYC).", "r²SCAN+rVV10 single point in our DFT code, with a search for lower electronic states, 9 runs (118 to 120 atoms): 355 to 2,371 s each on 16 vCPUs (AMD EPYC, Intel Xeon).", "r²SCAN+rVV10 search for saddles and their ends in our DFT code, with the learned potential PET-MAD choosing the steps (120 atoms): 10,772 s on 16 vCPUs (AMD EPYC).", "r²SCAN+rVV10 relaxation of a molecule in our DFT code, with the learned potential PET-MAD choosing the steps (2 atoms): 40 s on 8 vCPUs (Intel Xeon).", "r²SCAN+rVV10 single point of a molecule in our DFT code, with a search for lower electronic states (2 atoms): 23 s on 8 vCPUs (Intel Xeon).", "rev-vdW-DF2 single point of a molecule in our DFT code, with a search for lower electronic states (2 atoms): 15 s on 8 vCPUs (Intel Xeon).", "RPBE single point of a molecule in our DFT code, with a search for lower electronic states (2 atoms): 8 s on 8 vCPUs (Intel Xeon).", "HSE06-D3(BJ) single point of a molecule in our DFT code, with a search for lower electronic states (2 atoms): 16 s on 8 vCPUs (Intel Xeon).", "rev-vdW-DF2 single point in our DFT code, with a search for lower electronic states (120 atoms): 158 s on 16 vCPUs (AMD EPYC).", "RPBE single point in our DFT code, with a search for lower electronic states (120 atoms): 138 s on 16 vCPUs (AMD EPYC).", "HSE06-D3(BJ) single point in our DFT code, with a search for lower electronic states (120 atoms): 1,319 s on 16 vCPUs (Intel Xeon).", "rev-vdW-DF2 single points on 4 structures in our DFT code, with a search for lower electronic states (120 atoms): 1,245 s on 16 vCPUs (AMD EPYC).", "RPBE single points on 4 structures in our DFT code, with a search for lower electronic states (120 atoms): 2,288 s on 16 vCPUs (Intel Xeon).", "HSE06-D3(BJ) single points on 4 structures in our DFT code, with a search for lower electronic states (120 atoms): 6,753 s on 32 vCPUs (Intel Xeon).", "r²SCAN+rVV10 force constants by finite differences in our DFT code, 5 runs (118 to 120 atoms): 1,420 to 17,687 s each on 16 vCPUs (AMD EPYC, Intel Xeon).", "r²SCAN+rVV10 force constants by finite differences in our DFT code (2 atoms): 38 s on 8 vCPUs (Intel Xeon)."]}